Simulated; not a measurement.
{"formula": "Cs2PaSnTe4", "space_group": "P2/m", "property": "relaxed structure and formation energy", "method": {"name": "r²SCAN+rVV10", "program": "dft", "known_error": "On compounds of Pa to Cm in our tests, with or without rVV10, it missed over 50 measured formation enthalpies by 0.07 to 0.08 eV per atom and 147 volumes by 2.2% on average. Its competing phases and elements may have used any of our builds. Put on one zero, their energies agreed within 0.13 meV per atom in nine of ten, but about one magnetic run in fifty ended in another state."}, "notes": ["A learned potential took the relaxation's first steps, and DFT finished it. No distortion of lower symmetry was looked for, except any that an order of spins or orbitals brings, so the crystal may be unstable against one.", "The values with spin–orbit coupling rest on a further run, with no atom moved and the spins started along c. All the others leave it out. With Pa to Cm we haven't tested the coupling's effect on the formation energy against measurement, and it can differ much between functionals and between programs.", "The hull is built from a list of measured and predicted phases of these elements, in the same method. Most of those were relaxed by a learned potential and then loosely by DFT, which in a few left the potential's cell as it was.", "In our tests the cohesive energies of Th to Cm missed by up to 1 eV per atom.", "A label such as Cs1 counts that element's sites, in the structure's order.", "Our list of phases has no other structure of this formula, so none was compared.", "Few compounds of Pa have been made, so a missing competing phase is likelier than usual.", "A partly filled 5f shell has several states in r²SCAN, and a calculation can end in one that is up to 0.1 eV per atom above the lowest, with another gap and another ranking of the magnetic orders.", "The moments on protactinium are the spins alone, without the orbital moment, which opposes the spin and is usually as large or larger. The real moments on protactinium, and their order, may be quite different, or they may vanish.", "Protactinium has no stable isotope, so this crystal is radioactive.", "Its gap is called direct or indirect in the zone of the magnetic cell, which is twice as large as the crystal's primitive cell and folds its bands.", "With moments on an open 5f shell, the gap in r²SCAN+rVV10 was typically one to two thirds of HSE06's in our tests, both without spin–orbit coupling, which may narrow them.", "With spin–orbit coupling a gap in r²SCAN+rVV10 is usually too narrow, so it needn't be nearer the real one than the gap without.", "r²SCAN+rVV10 can choose the wrong magnetic order, or give one to a crystal that really has none."], "caution": "Some of these results are doubtful; see the notes after them.", "values": {"formation_energy_eV_per_atom": -1.03, "energy_above_hull_meV_per_atom": 15, "cohesive_energy_eV_per_atom": 3.77, "band_gap_eV": 0.74, "gap_is_direct": false, "least_direct_gap_eV": 0.76, "density_g_per_cm3": 5.74, "volume_Å3_per_atom": 40.71, "magnetic_order": "antiferromagnetic", "kind_of_order_is_decided_in_this_method": false, "net_moment_μB_per_formula_unit": 0.0, "formation_energy_with_spin_orbit_eV_per_atom": -1.023, "band_gap_with_spin_orbit_eV": 0.53, "dimensions_of_bonding": 3, "is_polar": false, "nearest_neighbours_Å": {"Pa–Te": 3.07, "Sn–Te": 3.2, "Cs–Te": 3.75}, "neighbours": {"Cs1": "6 Te (2 at 3.75 and 4 at 3.77 Å)", "Cs2": "6 Te (4 at 3.83 and 2 at 3.86 Å) [CsTe₆ octahedron, angles 74 to 106°]", "Pa": "6 Te (2 at 3.07 and 4 at 3.14 Å) [PaTe₆ octahedron, angles 85 to 95°]", "Sn": "6 Te at 3.20 Å [SnTe₆ octahedron, angles 83 to 97°]", "Te1": "2 Pa at 3.14 Å, 1 Sn at 3.20 Å and 3 Cs (1 at 3.75 and 2 at 3.83 Å)", "Te2": "1 Pa at 3.07 Å, 2 Sn at 3.20 Å and 3 Cs (2 at 3.77 and 1 at 3.86 Å)"}, "lowest_mixture_of_other_formulas": [{"formula": "Cs3PaSn2Te6", "space_group": "C2/m", "share_of_atoms": 0.562, "formation_energy_eV_per_atom": -0.954, "structure_is_from": "Alexandria"}, {"formula": "Cs2PaTe3", "space_group": "P2_1/c", "share_of_atoms": 0.281, "formation_energy_eV_per_atom": -1.298, "structure_is_by_analogy": true}, {"formula": "CsPa2Te5", "space_group": "I4/mcm", "share_of_atoms": 0.125, "formation_energy_eV_per_atom": -1.154, "structure_is_from": "OQMD"}, {"formula": "Sn", "share_of_atoms": 0.031}], "energy_above_that_mixture_meV_per_atom": 15}, "structure": {"cell": {"a": 8.08, "b": 4.61, "c": 9.116, "beta": 106.43}, "sites": [["Cs", "1a", 0, 0, 0], ["Cs", "1e", 0.5, 0.5, 0], ["Pa", "1f", 0, 0.5, 0.5], ["Sn", "1g", 0.5, 0, 0.5], ["Te", "2m", 0.2238, 0, 0.691], ["Te", "2n", 0.2574, 0.5, 0.3087]], "relaxed_in": "r²SCAN+rVV10", "before_relaxation": {"source": "a calculated one from the Alexandria database", "space_group": "P2/m", "cell": {"a": 8.196, "b": 4.65, "c": 9.176, "beta": 106.46}, "sites": [["Cs", "1a", 0, 0, 0], ["Cs", "1e", 0.5, 0.5, 0], ["Pa", "1f", 0, 0.5, 0.5], ["Sn", "1g", 0.5, 0, 0.5], ["Te", "2m", 0.2204, 0, 0.688], ["Te", "2n", 0.2553, 0.5, 0.311]]}}, "notes_on_the_results": {"notes": ["Through its 6 Te, Pa shares edges with 2 Pa and 4 Sn. Through its 6 Te, Sn shares edges with 4 Pa and 2 Sn. That count leaves out Cs.", "The formation energy is relative to bcc Cs, tetragonal Pa, grey Sn and trigonal Te.", "The magnetic order is undecided, since the lowest states are too close to rank with confidence.", "Spin–orbit coupling changes the gap by at most a third, and on average narrows the direct gaps by under a third of the least one, so the bands are taken not to be inverted by it.", "The search for the ground state has two passes, and its times and messages cover both. That descent is used where it ends clearly lower. The competing phases had no such descent, so a magnetic one may have a lower state too, which would raise the crystal against it.", "The filling of the orbitals can lower the symmetry, and so split sites and k-points that would be equivalent. The space group, polarity and names of k-points here are those of the structure with any slight distortion averaged out."]}, "run_times": {"relaxation_and_ground_state": ["The learned potential PET-MAD, first guess at the structure, which DFT may not use (8 atoms): 10 s on 4 vCPUs (Intel Xeon).", "r²SCAN+rVV10 single point, 16 runs (spin-polarised): from 68 s (8 atoms, 60 k-points, light settings) to 17 min (32 atoms, 20 k-points, light settings) on 4 vCPUs, summing to 80 min.", "r²SCAN+rVV10 single point, 17 runs (spin-polarised): from 21 s (8 atoms, 72 k-points, light settings) to 6.0 min (32 atoms, 20 k-points, light settings) on 16 vCPUs, summing to 33 min.", "r²SCAN+rVV10 relaxation, 6 runs (spin-polarised): from 94 s (8 atoms, 120 k-points, 4 steps) to 17 min (16 atoms, 64 k-points, 4 steps) on 16 vCPUs, summing to 33 min.", "r²SCAN+rVV10 relaxation, 4 runs (spin-polarised): from 10 min (8 atoms, 60 k-points, 7 steps) to 30 min (8 atoms, 120 k-points, 7 steps) on 4 vCPUs (Intel Xeon), summing to 77 min.", "r²SCAN+rVV10 single point (8 atoms, 60 k-points, light settings): 10 s on 4 vCPUs (AMD EPYC).", "r²SCAN+rVV10 single point, 5 runs (spin-polarised, light settings): from 11 s (16 atoms, 40 k-points) to 29 s (32 atoms, 20 k-points) on 16 vCPUs, summing to 1.9 min.", "r²SCAN+rVV10 search for the lowest filling of the orbitals, 17 runs (spin-polarised): from 49 s (8 atoms, 60 k-points, light settings) to 9.1 min (32 atoms, 20 k-points, light settings) on 4 vCPUs (Intel Xeon), summing to 39 min.", "r²SCAN+rVV10 relaxation, 4 runs (spin-polarised): from 1.9 min (8 atoms, 120 k-points, 2 steps) to 4.4 min (8 atoms, 128 k-points, 3 steps) on 4 vCPUs (Intel Xeon), summing to 13 min.", "r²SCAN+rVV10 relaxation, 2 runs (16 atoms, 64 k-points, spin-polarised, 2 steps): 47 to 72 s each on 16 vCPUs (Intel Xeon).", "r²SCAN+rVV10 single point, 6 runs (light settings): from 12 s (8 atoms, 60 k-points) to 3.2 min (16 atoms, 36 k-points, spin-polarised) on 4 vCPUs (Intel Xeon), summing to 10 min.", "r²SCAN+rVV10 single point with band energies (16 atoms, 64 k-points, bands at 92 k-points, spin-polarised): 9.0 min on 16 vCPUs (Intel Xeon).", "r²SCAN+rVV10 single point with band energies, 2 runs (16 atoms, spin-polarised): 5.1 min (18 k-points, bands at 13 k-points) and 16 min (64 k-points, bands at 33 k-points) on 4 vCPUs (Intel Xeon).", "r²SCAN+rVV10 search for the lowest filling of the orbitals with band energies (16 atoms, 64 k-points, bands at 92 k-points, spin-polarised): 2.1 min on 16 vCPUs (Intel Xeon).", "r²SCAN+rVV10 search for the lowest filling of the orbitals with band energies, 2 runs (16 atoms, spin-polarised): 1.9 min (18 k-points, bands at 13 k-points) and 5.7 min (64 k-points, bands at 33 k-points) on 4 vCPUs (Intel Xeon).", "r²SCAN+rVV10+SOC single point with band energies (16 atoms, 18 k-points, bands at 13 k-points): 56 min on 4 vCPUs (Intel Xeon).", "r²SCAN+rVV10+SOC single point with band energies (16 atoms, 18 k-points, with a search for the band edges over many further k-points): 60 min on 16 vCPUs (Intel Xeon).", "r²SCAN+rVV10+SOC search for the lowest filling of the orbitals with band energies (16 atoms, 18 k-points, bands at 13 k-points): 5.8 min on 4 vCPUs (Intel Xeon).", "r²SCAN+rVV10+SOC search for the lowest filling of the orbitals with band energies (16 atoms, 18 k-points, with a search for the band edges over many further k-points): 2.0 min on 16 vCPUs (Intel Xeon).", "Together these used 59 vCPU-hours."]}}